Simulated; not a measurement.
{"formula": "Y2Mo4O15", "space_group": "P2_1/c", "property": "an insulator's quasiparticle gap, as photoemission measures it", "method": {"name": "G₀W₀, starting from the crystal as relaxed in r²SCAN", "program": "dft", "settings": {"start": "r²SCAN"}, "as_run": ["G₀W₀ from r²SCAN, by the DFT code, on the structure that r²SCAN relaxed in the DFT code, with the screening's full dependence on frequency and without spin–orbit coupling or phonons."], "by_quantity": ["band gap, least direct gap: G₀W₀ from r²SCAN"], "in_general": "One step of many-body perturbation theory corrects a starting functional's band edges for screened exchange and correlation. Excitons, phonons and spin–orbit coupling, which usually lower absorption edges, are left out. Started from r²SCAN it averaged 0.1 eV above 24 simple solids' measured gaps, and started from HSE06 0.3, scattering by 0.2. From r²SCAN, shallow filled d levels left gaps too narrow, by 1.4 eV in CuCl and 0.5 in ZnO, probably partly because our basis is incomplete. The DFT code calculates the quasiparticle levels. Our own scripts extrapolate them in plane waves and k-points, interpolate the corrections onto the crystal's denser bands, and for heavy atoms may estimate spin–orbit coupling from its effect in r²SCAN."}, "notes": ["G₀W₀ from r²SCAN, by the DFT code, on the structure that r²SCAN relaxed in the DFT code, with the screening's full dependence on frequency and without spin–orbit coupling or phonons."], "caution": "Some of these results are doubtful; see the notes after them.", "values": {"band_gap_by_G₀W₀_from_r²SCAN_in_eV": 5.75, "least_direct_gap_by_G₀W₀_from_r²SCAN_in_eV": 5.81, "excess_of_the_least_direct_gap_over_the_band_gap_by_G₀W₀_from_r²SCAN_in_eV": 0.05}, "structure": {"cell": {"a": 6.818, "b": 9.605, "c": 10.587, "beta": 105.27}, "sites": [["Y", "4e", 0.2892, 0.0231, 0.7246], ["Mo", "4e", 0.1196, 0.0962, 0.1551], ["Mo", "4e", 0.4195, 0.7435, 0.9893], ["O", "2a", 0, 0, 0], ["O", "4e", 0.0523, 0.0292, 0.2914], ["O", "4e", 0.1108, 0.2227, 0.6461], ["O", "4e", 0.2557, 0.6352, 0.3843], ["O", "4e", 0.2814, 0.6529, 0.0821], ["O", "4e", 0.3767, 0.0567, 0.1812], ["O", "4e", 0.3802, 0.168, 0.9006], ["O", "4e", 0.4791, 0.1266, 0.6039]], "relaxed_in": "r²SCAN", "starting_structure": "a measured one from the Crystallography Open Database"}, "notes_on_the_results": {"notes": ["Band gap by G₀W₀: 5.75 eV, indirect, from the zone-boundary point k = (0.5, 0, 0) to Γ. The least direct gap is 5.81 eV, at the zone-boundary point k = (0.5, 0, 0). Other k-points, in another valley or along a flat band, lie so near an edge in energy that whether the gap is direct is too close to tell. Taken at face value, the valence band is 0.01 eV lower at the zone-boundary point k = (0.5, 0, −0.5) than at the zone-boundary point k = (0.5, 0, 0). Here k is in the reciprocal axes of the conventional cell.", "In r²SCAN, G₀W₀'s two edge states lie 3.76 eV apart. With bare exact exchange in place of r²SCAN's exchange and correlation they would lie 13.7 eV apart, so screening takes back 8.0 eV. The quasiparticles' weights Z are 0.75 at the top and 0.79 at the bottom.", "Convergence: 12 k-points, with the screening and the empty bands cut off at 100 eV, give an unconverged 5.66 eV. Extrapolating the mesh, from 4 and 12 points, changes that by −0.01 eV. Extrapolating the basis, by runs with harder PAW files and cutoffs of up to 260 eV on a coarser mesh, and by a remainder that is fitted to higher cutoffs in small cells, changes it by +0.10 eV. An edge lies between the mesh's points, where the correction is interpolated. The numerical error is about ±0.06 eV, mostly from the basis.", "Spin–orbit coupling changes r²SCAN's gap by under 0.02 eV."], "on_the_method": {"caveats": ["An edge lies between the mesh's points, where the correction is interpolated. The numerical error is about ±0.06 eV, mostly from the basis."], "uncertainty_of_the_calculation": {"band gap": "0.06 eV"}}}, "run_times": {"this_calculation": ["G₀W₀@r²SCAN quasiparticle energies with their ground state, 2 runs (42 atoms): 61 s (2 k-points, 1,802 bands, 105 eV screening cutoff) and 67 s (4 k-points, 1,687 bands, 100 eV screening cutoff) on 16 vCPUs (AMD EPYC).", "G₀W₀@r²SCAN quasiparticle energies with their ground state, 3 runs (42 atoms): from 2.8 min (2 k-points, 3,387 bands, 165 eV screening cutoff) to 12 min (2 k-points, 6,536 bands, 260 eV screening cutoff) on 60 vCPUs (Intel Xeon), summing to 18 min.", "G₀W₀@r²SCAN quasiparticle energies with their ground state (42 atoms, 2 k-points, 1,687 bands, 100 eV screening cutoff): 5.1 min on 4 vCPUs (Intel Xeon).", "r²SCAN single point with band energies (42 atoms, 20 k-points, bands at 5 k-points): 13 s on 16 vCPUs (AMD EPYC).", "r²SCAN+SOC single point with band energies (42 atoms, 20 k-points, with a search for the band edges over many further k-points): 65 s on 16 vCPUs (AMD EPYC).", "Together these used 19 vCPU-hours."]}}